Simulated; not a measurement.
{"formula": "CaAgScS3", "space_group": "P2_1/m", "property": "doping limits", "method": {"name": "r²SCAN supercells of the charged native defects, at one k-point, corrected for their size, and set against HSE06's band edges", "program": "VASP 6.6.1, with our DFT code for the band edges and the permittivity, and pydefect 0.10.1 for the correction", "known_error": "Where two crystals' limits differed by 0.75 eV or more, the one with the lower value had reached the higher measured carrier density in 26 of 26 p-type pairs, mostly against three oxides, and 36 of 47 n-type ones, and in wide gaps the limits can be too hopeful by 0.7 eV or more."}, "notes": ["The limits are from vacancies of Ag, Ca, Sc and S; interstitial Ag, Ca, Sc and S; the antisites S on Ag, S on Ca, S on Sc, Ag on S, Ca on S, Ca on Ag, Sc on S, Sc on Ag, Sc on Ca, Ag on Ca, Ag on Sc and Ca on Sc. Net charges are in brackets, with any spin. With its electrons paired, each is taken at its usual charges, or, if it has none, at growing charges of both signs, up to one that is too great for it, and beyond 4 only as far as its ions' full charges lead. Unpaired electrons are tried where one of those states has a level for them. A listed state needn't be the defect's stable one anywhere in the gap, and at a high charge may include carriers that the host traps beside it. The supercell has 48 atoms, and its images lie 10.0 Å apart. There, at one mean-value k-point, away from Γ, VASP relaxed 137 defect structures with PBEsol, and then, with r²SCAN, each defect's best at each charge that it held. A relaxation stops, often at its first step in the second functional, once it is predicted to gain under 4 meV more in the first or 8 meV in the second, and that gain is counted. One that runs out of steps may have up to 50 meV left. The size correction (after Kumagai and Oba) uses a static permittivity of 16 to 30 by axis.", "A limit is the Fermi level at which the first of these native defects costs nothing, and says nothing of whether a dopant dissolves or is shallow.", "The remaining notes are on the crystal's structure and ground state.", "r²SCAN puts Cu's and Ag's filled d levels too high, so such a compound's gap is typically 0.6 to 1.1 eV too narrow, and can close."], "caution": "Some of these results are doubtful; see the notes after them.", "values": {"host_band_gap_eV": 1.56, "p_type_limit_above_valence_band_eV": null, "n_type_limit_below_conduction_band_eV": 1.19, "growth_for_these_limits": "the best for each doping"}, "structure": {"cell": {"a": 7.275, "b": 3.821, "c": 9.247, "beta": 106.5}, "sites": [["Ag", "2e", 0.112, 0.25, 0.0909], ["Ca", "2e", 0.26, 0.25, 0.7899], ["Sc", "2e", 0.6886, 0.25, 0.6536], ["S", "2e", 0.0659, 0.25, 0.3445], ["S", "2e", 0.567, 0.25, 0.3654], ["S", "2e", 0.6905, 0.25, 0.9583]], "relaxed_in": "r²SCAN", "starting_structure": "a calculated one from the Open Quantum Materials Database"}, "ground_state": {"method": "r²SCAN", "program": "our DFT code", "energy_above_hull_meV_per_atom": 80, "magnetic_order": "none"}, "notes_on_the_results": {"notes": ["Aligned by the mean electrostatic potential, HSE06's valence-band top lies 0.38 eV below r²SCAN's, and its conduction-band bottom 0.25 eV above r²SCAN's, whose gap is 0.93 eV with the supercell's settings. The chemical potentials are bounded by the crystal's competing phases, calculated in our DFT code with r²SCAN at 0 K. Any lower form of its own formula is ignored. These energies put the crystal 80 meV per atom above its competing phases of other formulas, so it is taken as level with them, which narrows the chemical potentials' range or fixes them. No growth is in equilibrium with so unstable a crystal. Its own atoms' chemical potentials are on average 0.08 eV higher than those that are used, and one element's may be many times that, which could shift a limit either way.", "p-type limit: not settled, since the whole cell rearranged around the S vacancy (3+), one form of S on Ca (2+), one form of Ca on S (4+) and Sc on S (5+), which might pin first. The structures that did settle put it at −0.40 eV or more, counted from the valence-band top into the gap. Only with the Fermi level at that value would interstitial Ag (+), S on Ag (+), Sc on Ca (+) and the S vacancy (2+) cost nothing. This is with chemical potentials, counted from the elements at 0 K, of −0.09 eV for Ag, −4.73 eV for Ca, −5.24 eV for Sc and −0.19 eV for S, in equilibrium with solid CaS from the Materials Project and solid AgScS₂ from the Materials Project.", "In that growth, with the Fermi level at the valence-band top, the formation energies, in the order in which the donors would pin it, are 0.40 eV for interstitial Ag (+), 0.40 eV for S on Ag (+), 0.40 eV for Sc on Ca (+), 0.79 eV for the S vacancy (2+), 0.82 eV for Sc on Ag (2+), 0.93 eV for S on Ag (2+, spin 1/2), 1.60 eV for S on Ag (3+), 1.15 eV for Ag on S (2+, spin 1/2), 0.58 eV for Ag on S (+), 1.75 eV for interstitial Sc (3+), 1.90 eV for Ag on S (3+), 3.53 eV for Ca on S (4+), 2.81 eV for Ca on S (3+, spin 1/2), 3.13 eV for Sc on S (3+), 1.11 eV for the S vacancy (+, spin 1/2), 3.36 eV for interstitial Ca (3+, spin 1/2), 2.54 eV for S on Ca (2+), 2.60 eV for Ca on S (2+), 2.76 eV for interstitial Ca (2+), 1.79 eV for Ca on Ag (+), 1.83 eV for S on Sc (+), 3.93 eV for Sc on S (2+, spin 1/2), 2.02 eV for S on Ca (+, spin 1/2) and 4.99 eV for Sc on S (+). Where a defect costs more at a greater charge, by these energies it never takes that charge with the Fermi level in the gap. For a lower form of interstitial Ca (2+) there is only a rough estimate from PBEsol, by which it would pin the Fermi level later. Interstitial Ag (+) has 4 S at 2.37 to 2.65 Å and 1 Sc at 2.85 Å.", "n-type limit: 1.19 eV, counted from the conduction-band bottom into the gap. With the Fermi level there, the Ag vacancy (−) costs nothing. This is with chemical potentials, counted from the elements at 0 K, of 0.00 eV for Ag, −4.52 eV for Ca, −4.90 eV for Sc and −0.40 eV for S, in equilibrium with elemental Ag, solid CaS from the Materials Project, solid AgScS₂ from the Materials Project and solid CaSc₂S₄ from the Materials Project.", "In that growth, with the Fermi level at the conduction-band bottom, the formation energies, in the order in which the acceptors would pin it, are −1.19 eV for the Ag vacancy (−), −1.74 eV for Ag on Sc (2−), −2.28 eV for the Sc vacancy (3−), −1.30 eV for the Ca vacancy (2−), −0.62 eV for Ag on Ca (−), −0.55 eV for Ca on Sc (−), −1.08 eV for the Sc vacancy (2−, spin 1/2), −0.09 eV for Ag on Sc (−, spin 1/2), −0.21 eV for S on Sc (3−), 0.25 eV for S on Ca (4−), 0.41 eV for S on Ca (3−, spin 1/2), 0.60 eV for S on Sc (4−, spin 1/2), 0.33 eV for S on Ca (2−), 0.43 eV for the Ca vacancy (−, spin 1/2), 0.88 eV for S on Sc (2−, spin 1/2), 1.71 eV for the S vacancy (2−), 1.80 eV for interstitial S (2−), 1.65 eV for S on Sc (−), 1.77 eV for S on Ca (−, spin 1/2) and 2.31 eV for interstitial S (−, spin 1/2). Where a defect costs more at a greater charge, by these energies it never takes that charge with the Fermi level in the gap. For a lower form of S on Sc (3−) and S on Sc (5−) there is only a rough estimate from PBEsol, by which each would pin the Fermi level later. Around the Ag vacancy (−), its 4 nearest S (at first 2.46 to 2.96 Å away) move by up to 0.1 Å outwards and 0.2 Å inwards, and its 2 nearest Ag (at first 2.75 Å away) move about 0.55 Å inwards.", "S on Ca (4+), S on Ca (3+), S on Sc (3+) and S on Sc (2+) are left out, since each doesn't hold that charge here, and takes electrons from the valence band or from distant atoms. The S vacancy (−), Ag on S (−), Ca on S (2−), Ca on S (−) and Sc on S (−) are left out, since each doesn't hold that charge here, and gives electrons to the conduction band or to distant atoms. Whether a defect holds a charge was tested only in PBEsol or r²SCAN, so a state that is left out might be held with the Fermi level between r²SCAN's band edge and HSE06's. A hole or an electron in a wide orbital that is made of a band's own states is taken to move with that band's edge from r²SCAN to HSE06. The formation energies above include that change, which is 0.38 eV for interstitial Ca (3+, spin 1/2), 0.38 eV for S on Ag (2+, spin 1/2), 0.76 eV for S on Ca (2+), 0.38 eV for S on Ca (+, spin 1/2), 0.76 eV for Ag on S (3+), 0.38 eV for Ag on S (2+, spin 1/2), 0.38 eV for the Ca vacancy (−, spin 1/2), 0.38 eV for S on Ca (−, spin 1/2) and 0.38 eV for Ag on Sc (−, spin 1/2)."]}, "run_times": {"this_property": ["Our DFT code, r²SCAN single point (12 atoms, 36 k-points): 8 s on 4 vCPUs (AMD EPYC).", "Our DFT code, HSE06 single point with band energies (12 atoms, 70 k-points, bands at 2 k-points): 2.1 min on 16 vCPUs (AMD EPYC).", "Our DFT code, r²SCAN single point with band energies (12 atoms, 80 k-points, bands at 4 k-points): 8 s on 4 vCPUs (AMD EPYC).", "Our DFT code, r²SCAN DFPT Γ-point phonons, permittivity and Born charges with their ground state (12 atoms, 96 k-points, further k-points of its own for the field's response): 1.7 min on 16 vCPUs (AMD EPYC).", "pydefect, finite-size charge corrections, 182 runs: 2 to 4 s each on 4 vCPUs (AMD EPYC), summing to 7.8 min.", "Its runs, timed or not, include those on the perfect crystal, and any on an element, but not those behind its hull of competing phases."]}}